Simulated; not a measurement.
{"formula": "MgAl2O4", "space_group": "Fd-3m", "property": "a first look at the phonon spectrum and its stability", "method": {"name": "harmonic phonons in a learned potential, starting from the crystal as relaxed in r²SCAN", "program": "the learned potential PET-OMat", "settings": {"potential": "PET-OMat"}, "run_in": "PET-OMat", "by_quantity": ["standard entropy: PET-OMat, harmonic, on a structure that the potential relaxed and DFT didn't, at 298 K", "heat capacity: PET-OMat, harmonic, at constant volume, on a structure that the potential relaxed and DFT didn't, at 298 K", "highest phonon at Γ without LO–TO splitting: PET-OMat, harmonic, on a structure that the potential relaxed and DFT didn't"], "in_general": "The potential, and not DFT, relaxes the crystal. Force constants come from moving each atom in a supercell. A potential has no electric fields or spins, so the LO–TO splitting is missing. In PET-MAD, 14 of 217 non-magnetic crystals known at room temperature have imaginary modes, and nine in ten of the stable ones' entropies lie within 8% of measured ones (CRC Handbook; Robie and Hemingway, 1995). The potential gives the forces, and no DFT is run. Our own scripts relax the crystal, and find the force constants and frequencies at the calculated wavevectors. phonopy interpolates, and the scripts sum over its modes."}, "notes": ["Dispersion: every mode's frequency in cm⁻¹ along three lines from Γ, in the reciprocal axes of the conventional cell, up to the wave that doubles the primitive cell. A point with * is interpolated."], "values": {"has_no_imaginary_phonon_by_a_learned_potential": true, "lowest_optical_phonon_at_Γ_(negative_if_imaginary)_by_a_learned_potential_in_cm⁻¹": 252, "highest_phonon_at_Γ_without_the_LO_shift_by_a_learned_potential_in_cm⁻¹": 734, "lowest_phonon_among_the_waves_that_double_the_cell_(negative_if_imaginary)_by_a_learned_potential_in_cm⁻¹": 140, "most_imaginary_phonon_(negative_or_0_if_there_is_none)_by_a_learned_potential_in_cm⁻¹": 0, "top_of_the_phonon_spectrum_by_a_learned_potential_in_cm⁻¹": 782, "mean_phonon_frequency_by_a_learned_potential_in_cm⁻¹": 450, "ratio_of_the_lowest_phonon_gap's_upper_edge_to_its_lower_(1_if_there_is_no_gap)_by_a_learned_potential": 1, "zero-point_energy_by_a_learned_potential_in_meV_per_atom": 83.8, "vibrational_entropy_at_298_K_by_a_learned_potential_in_J/(K·mol_of_atoms)": 12.1, "harmonic_heat_capacity_at_298_K_by_a_learned_potential_in_J/(K·mol_of_atoms)": 17.0}, "structure": {"origin_choice": 2, "cell": {"a": 8.084}, "sites": [["Mg", "8a", 0.125, 0.125, 0.125], ["Al", "16d", 0.5, 0.5, 0.5], ["O", "32e", 0.2636, 0.2636, 0.2636]], "relaxed_in": "r²SCAN", "starting_structure": "a measured one from the Crystallography Open Database"}, "notes_on_the_results": {"notes": ["Harmonic phonons in the learned potential PET-OMat, which learned PBE, from moving each atom in a supercell at least 11 Å across. The potential itself relaxed the crystal, to 9.75 Å³ per atom, and every value here is for that structure, which DFT didn't relax. The potential has no electric fields, so a polar insulator's LO–TO splitting is missing, and the top of its spectrum may be too low.", "Stability: no mode is imaginary at the wavevectors that were calculated, and the interpolation finds none between them, though it can miss a weak instability to a uniform strain.", "At Γ the optical modes are at 252 (×3), 301 (×3), 303 (×3), 324 (×3), 373 (×2), 392 (×2), 432 (×3), 452 (×3), 528 (×3), 558 (×3), 577 (×2), 631, 641 (×3), 644 (×3), 723 and 734 cm⁻¹. The whole spectrum's top is 782 cm⁻¹.", "On the zone's boundary, where a wave doubles the cell, the lowest mode at each point is 140 cm⁻¹ at L and 191 cm⁻¹ at X. The softest has 44% of its kinetic energy on O, 44% on Al and 12% on Mg, and moves the atoms mostly across the wavevector.", "The spectrum has no gap wider than 6 cm⁻¹.", "The mean frequency is 450 cm⁻¹. By element it is 364 for Mg, 407 for Al and 494 for O. At 298 K the root-mean-square displacement along one axis is 0.066 Å for Mg, 0.060 Å for Al and 0.065 Å for O.", "The zero-point energy is 83.8 meV per atom, and the vibrational free energy, with it, is 70 meV per atom at 298 K, 9 at 600 K and −126 at 1000 K. At 298 K the entropy is 12.1 and the heat capacity at constant volume 17.0 J/(K·mol of atoms), which is 68% of 3R. These leave out anharmonicity, thermal expansion and any part of the electrons or spins.", "Along (ζ, 0, 0), ζ = 0: 0 (×3), 252 (×3), 301 (×3), 303 (×3), 324 (×3), 373 (×2), 392 (×2), 432 (×3), 452 (×3), 528 (×3), 558 (×3), 577 (×2), 631, 641 (×3), 644 (×3), 723, 734; ζ = 1/2*: 119 (×2), 178, 239 (×2), 271, 286, 299 (×2), 323, 325, 328 (×2), 357 (×2), 369, 385, 408, 424 (×2), 425, 461 (×2), 469, 480 (×2), 494, 513, 556, 560, 570, 584 (×2), 605, 623 (×2), 662 (×2), 673, 674, 741, 749; ζ = 1: 191 (×2), 214 (×2), 290 (×2), 301 (×2), 311 (×2), 331 (×2), 371 (×2), 373 (×2), 405 (×2), 412 (×2), 426 (×2), 468 (×2), 473 (×2), 514 (×2), 520 (×2), 616 (×2), 616 (×2), 631 (×2), 634 (×2), 680 (×2), 759 (×2).", "Along (ζ, ζ, 0), ζ = 0: as above; ζ = 1/2*: 114, 179, 220, 229, 252, 278, 280, 295, 310, 317, 322, 345, 357, 362, 373, 380, 403, 407, 413, 425, 436, 446, 453, 459, 471, 476, 498, 528, 537, 557, 568, 588, 589, 596, 620, 627, 628, 650, 703, 728, 748, 766; ζ = 1: 191 (×2), 214 (×2), 290 (×2), 301 (×2), 311 (×2), 331 (×2), 371 (×2), 373 (×2), 405 (×2), 412 (×2), 426 (×2), 468 (×2), 473 (×2), 514 (×2), 520 (×2), 616 (×2), 616 (×2), 631 (×2), 634 (×2), 680 (×2), 759 (×2).", "Along (ζ, ζ, ζ), ζ = 0: as above; ζ = 1/4*: 82 (×2), 183, 242 (×2), 247, 295 (×2), 303, 315 (×2), 336, 338 (×2), 343, 392 (×2), 404 (×2), 422, 446 (×2), 456, 457 (×2), 505 (×2), 533, 561 (×2), 566, 573 (×2), 600, 627 (×2), 645 (×2), 664, 702, 734, 762; ζ = 1/2: 140 (×2), 209 (×2), 243, 277, 293 (×2), 339 (×2), 346 (×2), 347, 348, 370, 381, 404, 405 (×2), 418 (×2), 462 (×2), 463 (×2), 485 (×2), 548, 554, 559 (×2), 567 (×2), 618, 628 (×2), 628 (×2), 685, 740, 769, 777."]}, "run_times": {"this_calculation": ["The learned potential PET-OMat, relaxation, and finite-displacement phonons in a supercell (112 atoms, 84 displacements): 44 s on 4 vCPUs (AMD EPYC).", "phonopy, phonon spectrum and thermal properties from given force constants (14 atoms): 3 s on 4 vCPUs (AMD EPYC).", "phonopy, phonon dispersion from given force constants (14 atoms): 3 s on 4 vCPUs (AMD EPYC).", "Together these used 3.3 vCPU-minutes."]}}